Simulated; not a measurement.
{"formula": "Zn4Ta2O9", "space_group": "P-1", "property": "refractive index and optical absorption", "method": {"name": "r²SCAN by independent particles, moved to HSE06's gap, without excitons, local fields, phonons or spin–orbit coupling", "program": "dft", "known_error": "In our tests on 54 crystals with direct gaps over 1.2 eV, it missed the refractive index measured below the gap by 3% on average, while Abbe numbers were about a quarter too high, and absorption near the edge was often only half the measured."}, "notes": ["The onsets share the error of HSE06's gap. In our tests on 35 oxides of early transition metals to which it gave over 4 eV, HSE06's gap was always wider than the measured one, mostly an edge of absorption, by 1.0 eV on average.", "Coordinates of k are in the reciprocal axes of the conventional cell.", "The remaining notes are on the crystal's structure and ground state.", "In a wide-gap oxide of Ti, V, Nb, Ta, Mo or W, the gap in r²SCAN is typically 0 to 15% below the measured edge of absorption, by our tests."], "caution": "Some of these results are doubtful; see the notes after them.", "structure": {"cell": {"a": 8.735, "b": 8.805, "c": 10.367, "alpha": 87.17, "beta": 87.34, "gamma": 61.31}, "sites": [["Zn", "2i", 0.0068, 0.258, 0.2308], ["Zn", "2i", 0.04, 0.3441, 0.5664], ["Zn", "2i", 0.1028, 0.561, 0.0585], ["Zn", "2i", 0.2215, 0.8006, 0.2571], ["Zn", "2i", 0.3283, 0.5955, 0.5453], ["Zn", "2i", 0.3394, 0.0641, 0.0695], ["Zn", "2i", 0.3611, 0.6738, 0.9613], ["Zn", "2i", 0.4283, 0.8951, 0.4522], ["Ta", "1a", 0, 0, 0], ["Ta", "1b", 0, 0, 0.5], ["Ta", "2i", 0.3068, 0.002, 0.7423], ["Ta", "2i", 0.3251, 0.3538, 0.2969], ["Ta", "2i", 0.3328, 0.3532, 0.8009], ["O", "2i", 0.0898, 0.0483, 0.3373], ["O", "2i", 0.0926, 0.7593, 0.9417], ["O", "2i", 0.0969, 0.056, 0.8372], ["O", "2i", 0.1166, 0.7537, 0.446], ["O", "2i", 0.1267, 0.4128, 0.9074], ["O", "2i", 0.1259, 0.4076, 0.4061], ["O", "2i", 0.218, 0.5631, 0.701], ["O", "2i", 0.2233, 0.9527, 0.5829], ["O", "2i", 0.2228, 0.2639, 0.1712], ["O", "2i", 0.2303, 0.9139, 0.078], ["O", "2i", 0.2378, 0.572, 0.2019], ["O", "2i", 0.2407, 0.2351, 0.6728], ["O", "2i", 0.4099, 0.0869, 0.8798], ["O", "2i", 0.4364, 0.4216, 0.9253], ["O", "2i", 0.442, 0.7668, 0.813], ["O", "2i", 0.4527, 0.4008, 0.4247], ["O", "2i", 0.4542, 0.7534, 0.3108], ["O", "2i", 0.4631, 0.0924, 0.3756]], "relaxed_in": "r²SCAN", "starting_structure": "a calculated one from the Materials Project"}, "values": {"refractive_index_at_long_wavelengths": 2.03, "electronic_permittivity": 4.11, "refractive_index_at_589_nm": 2.07, "refractive_index_at_589_nm_by_polarisation": {"at 7° from b": 2.05, "at 34° from c": 2.07, "at 41° from a": 2.09}, "birefringence_at_long_wavelengths": 0.043, "birefringence_at_589_nm": 0.047, "abbe_number": 33, "onset_of_direct_absorption_at_1_per_μm_eV": 5.04, "onset_above_band_gap_eV": 0.31, "onset_of_direct_absorption_at_10_per_μm_eV": 5.43, "direct_absorption_at_589_nm_per_μm": 0, "efficiency_of_an_ideal_solar_cell_0.5_μm_thick_by_direct_absorption_percent": 0.0}, "ground_state": {"method": "r²SCAN", "program": "dft", "energy_above_hull_meV_per_atom": 29, "magnetic_order": "none"}, "notes_on_the_results": {"notes": ["Every transition is moved up by 1.20 eV, which makes the least direct gap 4.85 eV, as in HSE06. The band gap in HSE06 is 4.73 eV, and without phonons nothing is absorbed between the two.", "The transition across r²SCAN's least direct gap, at the zone-boundary point k = (0, 0.5, 0.5), is weak: its Kane energy 2|p|²/m is 0.05 eV, as a mean over polarisations. The first transition at that point whose mean Kane energy is 1 eV or more lies 1.06 eV higher.", "Some polarisation reaches 1 per μm at 4.86 eV, and at 5.13 eV all of them do, a spread of 0.27 eV. The first polarisation lies at 44° from b and the last at 42° from a, 76° apart. In between, the strongest absorption falls back to 1.5 per μm, at 4.99 eV.", "Up to 12 eV, the mean ε₂, smoothed by 0.1 eV, has a peak of 6.3 at 6.7 eV.", "Spin–orbit coupling, which is left out, narrows the least direct gap by 0.06 eV, and may move the onsets by as much."]}, "run_times": {"this_property": ["HSE06 single point with band energies (60 atoms, 12 k-points, bands at 6 k-points): 70 s on 32 vCPUs (AMD EPYC).", "r²SCAN single point with independent-particle optics (60 atoms, 32 k-points, 455 bands, k·p interpolation between the k-points): 1.7 min on 16 vCPUs (AMD EPYC).", "r²SCAN single point with independent-particle optics (60 atoms, 32 k-points, 1 k-point for the optics, 136 empty bands): 74 s on 16 vCPUs (AMD EPYC).", "Together these used 85 vCPU-minutes."]}}